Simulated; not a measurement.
{"title": "HCl breaking the last Si–Si back bond of (*Si)SiH(OH)₂, on Si(111), with one H on each top Si atom", "sort": "cleavage of the last back bond", "process": "chemical etching, by neutral molecules or atoms in a vacuum, with no ions, light or solvent", "equation": "(*Si)SiH(OH)₂ + HCl(g) → *SiH + SiHCl(OH)₂(g)", "notation": "A star marks an atom that is bound to the rest of the solid, a dot a dangling bond, and (g) one molecule or atom in the gas.", "surface": "Si(111), with one H on each top Si atom. In place of one H, a further Si atom with H, OH and OH was bound to the surface.", "molecules": ["HCl, hydrogen chloride"], "series": [{"series": "A molecule breaks one of a surface atom's bonds (the proton's relay: none; the surface: Si(111), with one H on each top Si atom; the site: 1; the bond: to *Si (a back bond); the atom's end groups: H(OH)₂; the atom's bonds to the solid: 1; the added atom: Si)", "what_changes": "the etchant", "here": "HCl"}, {"series": "A molecule breaks one of a surface atom's bonds (the etchant: HCl; the proton's relay: none; the surface: Si(111), with one H on each top Si atom; the site: 1; the bond: to *Si (a back bond); the atom's bonds to the solid: 1; the added atom: Si)", "what_changes": "the atom's end groups", "here": "H(OH)₂"}], "method": {"slab": "The slab was cut from the bulk crystal, with 3 bilayers and an H-capped back. The lowest bilayer and its H are held. For this record DFT relaxed all but the 27 held atoms of the slab's 77 (Si₅₅H₂₀O₂), in a periodic cell of 11.53 by 11.53 Å at 120° (1.15 nm²) that is 27.5 Å high. The cell's sides and the held atoms' places were set beforehand, with our DFT code, another plane-wave PAW code.", "dft": "Plane-wave PAW DFT in VASP 6.6.1, with a cutoff of 500 eV, a 2×2 mesh of k-points shifted from Γ by 0.5 and 0.5 of a step, Gaussian smearing of 0.01 eV and a dipole correction. Each gas is one molecule in a box, at the same cutoff. The PAW datasets are VASP's Cl_h, H_GW, O_GW_new and Si, whose projectors are applied in real space on slabs. Structures were converged on r²SCAN+rVV10's own forces, to 0.03 eV/Å unless a doubt says otherwise, by our optimiser, in which a learned potential only chooses the next point. A few later relaxations took BFGS steps instead. Each energy is then a single point from a fresh start, with its total moment held at a whole number. Where a closed shell on a slab had orbitals that polarise easily, or a narrow gap, a start with opposed moments was tried too, and a triplet if that won, if the gap was narrow or, in r²SCAN+rVV10, if one atom had filled and empty levels close together. A molecule with a small gap was tried at other total moments. Other methods began from r²SCAN+rVV10's moments, and on a slab kept an open shell's total. The lowest state is given, and that search can miss a lower one. The values in HSE06-D3(BJ), rev-vdW-DF2 and RPBE are such single points on r²SCAN+rVV10's structures, and not those methods' own minima or saddles. RPBE has no dispersion term, so can put a state that dispersion binds, as it does a large adsorbed molecule, far too high. Short launches in RPBE start each run, seed its spins, and print the charges of r²SCAN+rVV10's orbitals, which they then hold still. Their energies and forces, of which VASP can warn, aren't used. HSE06's exact exchange is on VASP's coarser grid (PRECFOCK = Fast), which by an estimate puts about 1% of such cases off by 0.02 to 0.05 eV, or over 10% of a small value.", "search": "Paths were searched with the potential PET-MAD (PET-MAD-S 1.6, learned from r²SCAN without spin), with D3(BJ) added. From 1 choice of reacting atoms it relaxed 112 poses with the bonds half made, tried to climb from 16 of them to saddles, and drove the bonds from 10 other starts, and found 26 paths, repeats included. 3 of the lowest paths were then tried in DFT. The record gives one that runs downhill from the gas if there is one, and otherwise the lowest, preferring those without side reactions. Each saddle has a negative curvature in DFT, and was followed down on both sides. A lower path, or another reaction altogether, may exist. Any barrier between the gas and the path's start wasn't searched for in DFT. Beside those counts, a second search from 40 new starts, with another learned potential, offered DFT one further path. The lowest product was also sought by a second search, from new starts. DFT also relaxed an adsorbed form that was built from a like step's. That gave the adsorbed complex.", "clusters": "A value “on a cluster” is the slab's in HSE06-D3(BJ), plus the named method's less HSE06-D3(BJ)'s on H13ClO2Si5, which is cut from each structure around the reacting atoms, with H on its 9 cut bonds. A gas is its own cluster. Those runs are PySCF's, all-electron and scalar-relativistic (X2C), with density fitting and no counterpoise correction. The functionals are in x2c-TZVPPall with added diffuse functions, and the VV10 and rVV10 terms are evaluated on densities that were converged without them. CCSD(T) is on restricted Hartree–Fock orbitals in x2c-TZVPPall, with a frozen core, and without the empty natural orbitals that MP2 and HSE06 hardly fill. MP2 adds those orbitals and the step to x2c-QZVPPall with diffuse functions, without extrapolating. Whatever the cluster leaves out, such as most of a molecule's binding by dispersion, stays the hybrid's. As a test of the cut, the change from r²SCAN+rVV10 to HSE06-D3(BJ) in the reaction energy differs by 0.08 eV between cluster and slab, or 9% of that value. In six steps of deposition, ωB97M-V's values on a cluster lay a mean 0.07 eV (6%) from its values on the whole slab in our DFT code, mostly binding more, and 0.19 eV (25%) for one adsorption.", "zero_point_terms": "They are harmonic, from the vibrations of 12 atoms at and around the reacting bonds, with all the others held. DFT's are from central differences of 0.03 Å, which soften the turning of an X–H, so that a free H₂'s or HF's reads up to about 200i cm⁻¹. "}, "known_errors": ["Where 17 saddles from the same search were set against experiments, mostly for small molecules on silicon and metals, r²SCAN+rVV10's energy from the gas was off by 0.38 eV on average (70% of their mean size), and too low in 16. Against seven measured activation energies of eliminations from silanes, halodisilanes and germanes in the gas, r²SCAN+rVV10 with zero-point terms was off by 0.18 eV on average (8%), and missed our mark on the changes between like reactions (0.28 eV off, or about 100% of their mean size). On those molecules ωB97M-V (7%) and CCSD(T) (5%) met our marks. The highest step of one atom's removal didn't predict the measured activation energies of eight whole etches of Si and SiO₂, and missed our mark. Three of those, all by halogens or their atoms, had a stage for which no path to a stable product was found, and the other five were off by 0.8 eV on average (about 80%). These checks, and any counts of repeated searches, are from calculations in our DFT code, another code. The quickest 26 of 28 steps that were searched afresh in both codes had the same sort of outcome, though in one a search found only a part of the path. Their r²SCAN+rVV10 barriers and other energies differed by a mean 0.018 eV (under 2%), and by at most 0.05 eV but for two reaction energies (0.13 and 0.28 eV), whose searches probably found different products. The other 2 weren't compared.", "In a random 44 steps with a whole barrier, a harder search from another seed moved that by a mean 0.04 eV (3%), and lowered no highest saddle by over 0.05 eV, but in two it found only a barrier 0.3 or 0.5 eV (5 or 48%) higher. Of eight with a partial or stray path, it lowered one by 1.05 eV (75% of those barriers' mean). Of 11 with no barrier, it gave a saddle in one. ", "Energies are electronic ones, extrapolated to no smearing, with no zero-point, thermal or entropy terms and no spin–orbit coupling. They hold for this slab and coverage, and the slab's size wasn't varied for this case."], "reacting_bonds": {"mechanism_searched": "The reacting Si atom gains Cl, and the Si atom from which it parts gains H.", "site_and_mechanism": "directly", "bonds_to_form": ["Si72–Cl78", "Si46–H79"], "bonds_to_break": ["Cl78–H79", "Si72–Si46"]}, "outcome": "One saddle was found on the path.", "values": [{"quantity": "barrier", "definition": "The energy of the saddle less that of the adsorbed complex. The path itself starts 0.14 eV above the latter, and no barrier between those two was calculated.", "eV": {"r²SCAN+rVV10": 1.25, "CCSD(T) on a cluster": null, "HSE06-D3(BJ)": 1.37, "rev-vdW-DF2": 1.2, "RPBE": 1.48, "ωB97M-V on a cluster": null}, "agreement": "The slab's 3 methods with dispersion span 0.17 eV, or 14% of r²SCAN+rVV10's value.", "zero_point_term_to_add_eV": {"r²SCAN+rVV10": -0.05}}, {"quantity": "saddle's energy from the gas", "definition": "The energy of the saddle less that of the reactants apart. It's negative where the saddle lies below the gas's level.", "eV": {"r²SCAN+rVV10": 0.9, "CCSD(T) on a cluster": 1.27, "HSE06-D3(BJ)": 1.03, "rev-vdW-DF2": 0.88, "RPBE": 1.44, "ωB97M-V on a cluster": 1.19}, "agreement": "The slab's 3 methods with dispersion agree on the sign, and span 0.15 eV, or 17% of r²SCAN+rVV10's value. RPBE, without dispersion, has the same sign as r²SCAN+rVV10.", "zero_point_term_to_add_eV": {"r²SCAN+rVV10": 0.01}}, {"quantity": "reverse barrier", "definition": "The energy of the saddle less that of the path's end.", "eV": {"r²SCAN+rVV10": 2.01, "CCSD(T) on a cluster": 2.35, "HSE06-D3(BJ)": 2.01, "rev-vdW-DF2": 1.87, "RPBE": 2.44, "ωB97M-V on a cluster": 2.32}, "agreement": "The slab's 3 methods with dispersion span 0.14 eV, or 7% of r²SCAN+rVV10's value.", "zero_point_term_to_add_eV": {"r²SCAN+rVV10": -0.05}}, {"quantity": "adsorption energy", "definition": "The energy of the adsorbed complex less that of the reactants apart. It's negative where the gas binds, before it reacts. Only places near the reacting sites were searched.", "eV": {"r²SCAN+rVV10": -0.35, "CCSD(T) on a cluster": null, "HSE06-D3(BJ)": -0.35, "rev-vdW-DF2": -0.32, "RPBE": -0.03, "ωB97M-V on a cluster": null}, "agreement": "The slab's 3 methods with dispersion agree on the sign, and span 0.03 eV, or 9% of r²SCAN+rVV10's value.", "zero_point_term_to_add_eV": {"r²SCAN+rVV10": 0.05}}, {"quantity": "reaction energy", "definition": "The energy of the products apart less that of the reactants apart. It's negative where the step releases energy. The surface after was relaxed from this path's end, and may not be in its lowest form.", "eV": {"r²SCAN+rVV10": -0.87, "CCSD(T) on a cluster": -0.79, "HSE06-D3(BJ)": -0.67, "rev-vdW-DF2": -0.74, "RPBE": -1.08, "ωB97M-V on a cluster": -0.84}, "agreement": "The slab's 3 methods with dispersion agree on the sign, and span 0.20 eV, or 23% of r²SCAN+rVV10's value. RPBE, without dispersion, has the same sign as r²SCAN+rVV10.", "zero_point_term_to_add_eV": {"r²SCAN+rVV10": 0.04}}, {"quantity": "reaction energy before anything leaves", "definition": "The energy of the path's end less that of the reactants apart.", "eV": {"r²SCAN+rVV10": -1.11, "CCSD(T) on a cluster": -1.08, "HSE06-D3(BJ)": -0.99, "rev-vdW-DF2": -1.0, "RPBE": -1.0, "ωB97M-V on a cluster": -1.13}, "agreement": "The slab's 3 methods with dispersion agree on the sign, and span 0.12 eV, or 11% of r²SCAN+rVV10's value. RPBE, without dispersion, has the same sign as r²SCAN+rVV10.", "zero_point_term_to_add_eV": {"r²SCAN+rVV10": 0.06}}, {"quantity": "desorption energy of what leaves", "definition": "The energy of the products apart less that of the path's end. It includes the surface's relaxation afterwards, and no barrier to it was searched for.", "eV": {"r²SCAN+rVV10": 0.24, "CCSD(T) on a cluster": 0.28, "HSE06-D3(BJ)": 0.32, "rev-vdW-DF2": 0.26, "RPBE": -0.08, "ωB97M-V on a cluster": 0.29}, "agreement": "The slab's 3 methods with dispersion agree on the sign, and span 0.08 eV, or 33% of r²SCAN+rVV10's value. RPBE, without dispersion, has the opposite sign to r²SCAN+rVV10.", "zero_point_term_to_add_eV": {"r²SCAN+rVV10": -0.02}}], "rate_constants": {"about": "log₁₀ of rates in s⁻¹ over one saddle at one site, by harmonic transition-state theory. Each takes its method's energies, and r²SCAN+rVV10's quantum vibrations of the atoms that the zero-point terms cover, with those under 50 cm⁻¹ raised to that. The spread is that of the methods with dispersion. It isn't the whole error, since tunnelling, other paths, anharmonic motion and the other atoms' entropy are left out. None is given where a barrier is too low for the theory, or from a molecule that the method binds by under 3kT. They haven't been checked against measurements, and aren't rates of growth or etching.", "tables": [{"of": "From the gas over the saddle. It's for a free site and an ideal gas at 1 Torr, and holds while adsorbed molecules mostly desorb again. None is given where they would mostly fill the site.", "rates": [{"celsius": 25, "log10_per_second": {"r²SCAN+rVV10": -13.1, "CCSD(T) on a cluster": -19.3, "HSE06-D3(BJ)": -15.2, "rev-vdW-DF2": -12.7, "RPBE": -22.2, "ωB97M-V on a cluster": -18.0}, "spread_in_decades": 6.6}, {"celsius": 250, "log10_per_second": {"r²SCAN+rVV10": -6.7, "CCSD(T) on a cluster": -10.2, "HSE06-D3(BJ)": -7.9, "rev-vdW-DF2": -6.4, "RPBE": -11.9, "ωB97M-V on a cluster": -9.5}, "spread_in_decades": 3.8}, {"celsius": 600, "log10_per_second": {"r²SCAN+rVV10": -3.1, "CCSD(T) on a cluster": -5.3, "HSE06-D3(BJ)": -3.9, "rev-vdW-DF2": -3.0, "RPBE": -6.2, "ωB97M-V on a cluster": -4.8}, "spread_in_decades": 2.3}]}, {"of": "From the adsorbed complex over the saddle. The molecule can desorb instead, so this doesn't rank gases by how readily they react.", "rates": [{"celsius": 25, "log10_per_second": {"r²SCAN+rVV10": -8.6, "HSE06-D3(BJ)": -10.6, "rev-vdW-DF2": -7.7, "RPBE": null}, "spread_in_decades": 2.9}, {"celsius": 250, "log10_per_second": {"r²SCAN+rVV10": 0.1, "HSE06-D3(BJ)": -1.1, "rev-vdW-DF2": 0.6, "RPBE": null}, "spread_in_decades": 1.7}, {"celsius": 600, "log10_per_second": {"r²SCAN+rVV10": 4.7, "HSE06-D3(BJ)": 4.0, "rev-vdW-DF2": 5.0, "RPBE": null}, "spread_in_decades": 1.0}]}, {"of": "Backwards from the path's end over the saddle. The molecule can desorb instead, so this doesn't rank gases by how readily they react.", "rates": [{"celsius": 25, "log10_per_second": {"r²SCAN+rVV10": -21.4, "CCSD(T) on a cluster": -27.1, "HSE06-D3(BJ)": -21.5, "rev-vdW-DF2": -19.1, "RPBE": null, "ωB97M-V on a cluster": -26.6}, "spread_in_decades": 8.0}, {"celsius": 250, "log10_per_second": {"r²SCAN+rVV10": -7.3, "CCSD(T) on a cluster": -10.5, "HSE06-D3(BJ)": -7.3, "rev-vdW-DF2": -6.0, "RPBE": null, "ωB97M-V on a cluster": -10.2}, "spread_in_decades": 4.5}, {"celsius": 600, "log10_per_second": {"r²SCAN+rVV10": null, "CCSD(T) on a cluster": -1.7, "HSE06-D3(BJ)": 0.2, "rev-vdW-DF2": 1.0, "RPBE": null, "ωB97M-V on a cluster": -1.5}}]}]}, "notes": ["A separate search over sites and conformers found no product of this equation alone that lies more than 0.05 eV below this path's.", "CCSD(T) on a cluster gave no energy for the adsorbed complex. That calculation wasn't run.", "ωB97M-V on a cluster gave no energy for the adsorbed complex. That calculation wasn't run."], "states": {"about": "All of these are r²SCAN+rVV10's, unless a key names another method. An atom's number is its place in the cell, and a bonded neighbour is any atom within about 1.3 times the sum of the covalent radii, which at a saddle can be a mere contact. Energies count from the surface before the step, with any arriving gas far away. An imaginary wavenumber is from DFT's curvature along a direction that the optimiser's model gave, so its size is roughly a lower limit. Stiff vibrations are the harmonic ones above 1300 cm⁻¹, of the atoms around the reacting bonds alone. A slab's gap and edges are those of the whole thin slab at its k-points, surface states and underside included, so they aren't the material's own. Those points omit Γ, so they can overstate even the slab's gap, and serve only to compare states. Where a molecule has no bound empty level, its LUMO is a state of its box. The dipole is the whole cell's, and is positive where its positive end is on top. Bader's charges are left out where their basins were doubtful, and on a slab with covalent bonds between like atoms, where their signs can mislead. Hirshfeld's are on another scale, and are usually several times smaller. ", "in_order": [{"state": "the surface before the step", "is": "a minimum", "lengths_Å": {"Si72–Si46": 2.34}, "stiff_vibrations_per_cm": [2205, 3743, 3825], "bonded_neighbours_Å": {"Si46": "Si72 2.34, Si43 2.35, Si45 2.35, Si37 2.35", "Si72": "H73 1.48, O76 1.64, O74 1.65, Si46 2.34"}, "hirshfeld_charges_e": {"Si46": -0.01, "Si72": 0.36}, "gap_eV": {"r²SCAN+rVV10": 1.43, "HSE06-D3(BJ)": 1.85}, "band_edges_from_the_vacuum_eV": {"r²SCAN+rVV10": {"highest_filled": -4.89, "lowest_empty": -3.46}, "HSE06-D3(BJ)": {"highest_filled": -5.15, "lowest_empty": -3.29}}, "dipole_e_Å": 0.11}, {"state": "the arriving gas", "is": "a molecule of HCl", "lengths_Å": {"Cl78–H79": 1.28}, "stiff_vibrations_per_cm": [2979], "bonded_neighbours_Å": {"Cl78": "H79 1.28", "H79": "Cl78 1.28"}, "hirshfeld_charges_e": {"Cl78": -0.11, "H79": 0.11}, "homo_lumo_gap_eV": {"r²SCAN+rVV10": 7.79, "HSE06-D3(BJ)": 8.3}}, {"state": "the adsorbed complex", "is": "a minimum off the path, the lowest that was found with the gas whole, which may lie at another site", "energy_eV": -0.35, "lengths_Å": {"Cl78–H79": 1.31, "H79–O76": 1.82, "Cl78–H75": 2.56}, "stiff_vibrations_per_cm": [2211, 2565, 3737, 3744], "bonded_neighbours_Å": {"H75": "O74 0.97", "O76": "H77 0.97, Si72 1.67", "Cl78": "H79 1.31", "H79": "Cl78 1.31"}, "hirshfeld_charges_e": {"H75": 0.14, "O76": -0.26, "Cl78": -0.1, "H79": 0.08}, "gap_eV": {"r²SCAN+rVV10": 1.43, "HSE06-D3(BJ)": 1.85}, "dipole_e_Å": -0.27}, {"state": "the path's start", "is": "a minimum", "energy_eV": -0.21, "lengths_Å": {"Si72–Cl78": 4.08, "Si46–H79": 4.64, "Cl78–H79": 1.29, "Si72–Si46": 2.35}}, {"state": "the saddle", "is": "a saddle", "energy_eV": 0.9, "lengths_Å": {"Si72–Cl78": 2.78, "Si46–H79": 1.77, "Cl78–H79": 1.77, "Si72–Si46": 2.66}, "angles_deg": {"H79–Cl78–Si72": 39, "Si46–Si72–Cl78": 80, "Cl78–H79–Si46": 160, "Si72–Si46–H79": 42}, "imaginary_wavenumber_per_cm": 651, "stiff_vibrations_per_cm": [2310, 3633, 3719], "bonded_neighbours_Å": {"Si46": "H79 1.77, Si43 2.36, Si37 2.36, Si45 2.36, Si72 2.66", "Si72": "H73 1.46, H79 1.78, O74 1.62, O76 1.63, Si46 2.66", "Cl78": "none", "H79": "Si46 1.77, Si72 1.78"}, "hirshfeld_charges_e": {"Si46": 0.05, "Si72": 0.42, "Cl78": -0.2, "H79": -0.02}, "gap_eV": {"r²SCAN+rVV10": 1.43, "HSE06-D3(BJ)": 1.86}, "dipole_e_Å": -0.27}, {"state": "the path's end", "is": "a minimum", "energy_eV": -1.11, "lengths_Å": {"Si72–Cl78": 2.06, "Si46–H79": 1.49, "Cl78–H79": 3.04, "Si72–Si46": 4.82}, "stiff_vibrations_per_cm": [2185, 2300, 3708, 3851], "bonded_neighbours_Å": {"Si46": "H79 1.49, Si43 2.34, Si45 2.34, Si37 2.35", "Si72": "H73 1.47, O76 1.62, O74 1.63, Cl78 2.06", "Cl78": "Si72 2.06", "H79": "Si46 1.49"}, "hirshfeld_charges_e": {"Si46": 0.06, "Si72": 0.46, "Cl78": -0.11, "H79": -0.07}, "gap_eV": {"r²SCAN+rVV10": 1.43, "HSE06-D3(BJ)": 1.85}, "dipole_e_Å": -0.01}, {"state": "the surface after the step", "is": "a minimum", "lengths_Å": {"Si46–H79": 1.5}, "stiff_vibrations_per_cm": [2144], "bonded_neighbours_Å": {"Si46": "H79 1.50, Si45 2.35, Si37 2.35, Si43 2.35", "H79": "Si46 1.50"}, "hirshfeld_charges_e": {"Si46": 0.06, "H79": -0.07}, "gap_eV": {"r²SCAN+rVV10": 1.43, "HSE06-D3(BJ)": 1.85}, "band_edges_from_the_vacuum_eV": {"r²SCAN+rVV10": {"highest_filled": -5.05, "lowest_empty": -3.62}, "HSE06-D3(BJ)": {"highest_filled": -5.28, "lowest_empty": -3.43}}, "dipole_e_Å": 0.0}, {"state": "the leaving gas", "is": "a molecule of SiH₃O₂Cl", "lengths_Å": {"Si72–Cl78": 2.06}, "stiff_vibrations_per_cm": [2304, 3845, 3850], "bonded_neighbours_Å": {"Si72": "H73 1.47, O76 1.62, O74 1.63, Cl78 2.06", "Cl78": "Si72 2.06"}, "hirshfeld_charges_e": {"Si72": 0.46, "Cl78": -0.14}, "homo_lumo_gap_eV": {"r²SCAN+rVV10": 7.7, "HSE06-D3(BJ)": 8.17}}]}, "structures": {"about": "Positions in Å of the reacting groups and the atoms that hold them, with the vacuum along +z. The minima and saddles are r²SCAN+rVV10's. The slab is periodic in its plane, so two bonded atoms may be printed a cell apart.", "the path's start": "Si37 5.76 5.54 13.77; Si43 1.93 5.55 13.76; Si45 3.86 2.23 13.77; Si46 3.84 4.45 14.55; Si72 3.85 4.47 16.90; H73 2.58 3.95 17.46; O74 5.12 3.56 17.39; H75 4.92 2.74 17.85; O76 3.96 6.02 17.44; H77 4.65 6.58 17.08; Cl78 3.74 0.67 18.39; H79 3.01 0.83 17.34", "the saddle": "Si37 5.78 5.55 13.81; Si43 1.91 5.56 13.82; Si45 3.85 2.20 13.82; Si46 3.84 4.44 14.56; Si72 3.81 5.15 17.12; H73 2.48 4.89 17.68; O74 5.20 4.93 17.93; H75 5.35 4.01 18.17; O76 3.81 6.73 16.74; H77 4.68 7.16 16.70; Cl78 3.82 2.38 17.38; H79 3.85 3.65 16.15", "the path's end": "Si37 5.76 5.54 13.77; Si43 1.92 5.55 13.76; Si45 3.84 2.22 13.76; Si46 3.83 4.43 14.52; Si72 5.02 5.62 19.04; H73 4.04 5.37 20.10; O74 6.34 6.42 19.54; H75 7.11 5.91 19.81; O76 4.26 6.48 17.90; H77 4.78 6.88 17.20; Cl78 5.64 3.78 18.34; H79 3.81 4.43 16.01"}, "run_times": ["relaxations with the learned potential PET-MAD and D3(BJ) (77 atoms): 64 s on 8 vCPUs (AMD EPYC).", "search for the step's paths with the learned potential PET-MAD and D3(BJ) (79 atoms): 1,151 s on 16 vCPUs (AMD EPYC).", "starts for a second search with the learned potential PET-MAD and D3(BJ) (79 atoms): 243 s on 8 vCPUs (AMD EPYC).", "searches for saddles and their ends with a learned potential, and not DFT (79 atoms): 50 s on one shared H100.", "single points on a second search's paths with the learned potential PET-MAD and D3(BJ) (79 atoms): 58 s on 4 vCPUs (AMD EPYC).", "search for the lowest product with the learned potential PET-MAD and D3(BJ) (79 atoms): 141 s on 16 vCPUs (AMD EPYC).", "first guesses at the step's saddles with the learned potential PET-MAD and D3(BJ) (79 atoms): 407 s on 16 vCPUs (AMD EPYC).", "relaxations with a learned potential, and not DFT (72 atoms): 8 s on one shared H100.", "checks of the proposed structures with the learned potential PET-MAD and D3(BJ) (79 atoms): 54 s on 8 vCPUs (AMD EPYC).", "single points of a molecule or a capped cluster in HSE06-D3(BJ), ωB97M-V, r²SCAN+rVV10, in a triple-zeta basis, in PySCF, 6 runs (2 to 21 atoms): 6 to 187 s each on 8 vCPUs (AMD EPYC).", "CCSD(T) of a molecule or a capped cluster in a triple-zeta basis, with MP2 in a quadruple-zeta one, in PySCF, 3 runs (19 to 21 atoms): 248 to 1,000 s each on 16 vCPUs (AMD EPYC).", "CCSD(T) of a molecule or a capped cluster in a triple-zeta basis, with MP2 in a quadruple-zeta one, in PySCF, 3 runs (2 to 14 atoms): 8 to 65 s each on 8 vCPUs (AMD EPYC)."]}